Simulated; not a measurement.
{"formula": "SiS2", "space_group": "P-3m1", "property": "lattice thermal conductivity", "of": {"temperature_K": 600}, "method": {"name": "the phonons' Boltzmann equation with three-phonon, four-phonon and isotope scattering, and wave-like tunnelling between branches, on forces from r²SCAN+rVV10", "program": "The DFT code, phono3py 4.13 and FourPhonon 1.3, with our own scripts for the force constants", "known_error": "In our test of r²SCAN+rVV10 near 300 K on 14 crystals of layers or chains, and none of molecules, it was typically a factor of 1.4 from the measured value, and mostly too high."}, "notes": ["The conductivity is a mean over directions, for the perfect lattice as it is at 0 K, whether or not that survives to this temperature.", "The force constants were fitted to the forces in 96 randomly displaced supercells, with Born charges found by perturbation theory with r²SCAN.", "Across weak bonds the value is the least sure: in three layered crystals, other random supercells moved it by 11 to 24%, and the ratio of the best direction to the worst by up to 37%.", "The strongest bonds set the cubic forces' share, which says little of a loosely held atom.", "The carriers' medians are weighted by the heat that each mode carries, and that of the free path needn't be the product of the other two. These medians follow whichever modes still carry the heat, so more scattering can raise them.", "The carriers' speed along a direction is only its part that way, and the figures that name no direction are of the mean.", "Branches are counted from the lowest at each wavevector.", "The phonons' mesh has 5,733 wavevectors, and a listed mode's share of the heat is that of all its equivalent wavevectors together. The modes nearest Γ also stand for the longer waves that the mesh misses, so their shares, and those of the lowest frequencies, depend on the mesh.", "Tunnelling between branches is in the conductivity, and is left out of the shares of the heat and of the medians.", "The grains' walls are taken to scatter every phonon. The values by axis within one grain have the bulk crystal's tunnelling.", "Wavevectors q are in the reciprocal axes of the conventional cell.", "The remaining notes are on the crystal's structure and ground state.", "The gap in r²SCAN+rVV10 is typically 20 to 30% too narrow, by our tests."], "caution": "Some of these results are doubtful; see the notes after them.", "structure": {"cell": {"a": 3.281, "c": 5.894}, "sites": [["Si", "1a", 0, 0, 0], ["S", "2d", "1/3", "2/3", 0.2229]], "relaxed_in": "r²SCAN+rVV10", "starting_structure": "a calculated one from the Open Quantum Materials Database"}, "values": {"conductivity_W_per_m_K": 11, "conductivity_by_axis_W_per_m_K": {"a": 16, "b": 16, "c": 1.5}, "isotopically_pure_conductivity_W_per_m_K": 11, "conductivity_in_100_nm_grains_W_per_m_K": 8.8, "conductivity_by_axis_within_one_100_nm_grain_W_per_m_K": {"a": 13, "b": 13, "c": 0.81}, "frequency_below_which_heat_is_carried_in_100_nm_grains_cm-1": {"50%": 155, "90%": 307}, "percent_of_heat_by_the_lowest_three_branches_in_100_nm_grains": 82, "lattice_thermal_diffusivity_mm2_per_s": 5.2, "isochoric_heat_capacity_MJ_per_m3_K": 2.15, "heat_carriers": {"median_free_path_nm": 12, "median_speed_km_per_s": 4.4, "median_lifetime_ps": 2.3, "percent_of_heat_capacity_that_carries_half_the_heat": 5.2}, "heat_carriers_along_the_best_direction": {"median_speed_km_per_s": 3.9, "median_lifetime_ps": 2.2, "percent_of_heat_capacity_that_carries_half_the_heat": 3.6}, "heat_carriers_along_the_worst_direction": {"median_speed_km_per_s": 2.3, "median_lifetime_ps": 29, "percent_of_heat_capacity_that_carries_half_the_heat": 0.09}, "frequency_below_which_heat_is_carried_cm-1": {"50%": 131, "90%": 290}, "percent_of_heat_by_frequency_cm-1": {"0 to 50": 16, "50 to 100": 24, "100 to 150": 15, "150 to 200": 17, "200 to 250": 12, "250 to 300": 7, "300 to 350": 4, "350 to 400": 2, "over 400": 4}, "percent_of_heat_by_branch": {"1": 23, "2": 29, "3": 33, "4": 5, "5": 4, "6": 0, "7 to 9": 5}, "modes_that_carry_the_most_heat": [{"branch": 3, "at": "q = (1/21, 0, 0)", "equivalent_wavevectors": 6, "frequency_cm-1": 48, "speed_km_per_s": 8.6, "lifetime_ps": 18, "percent_of_heat": 1.9}, {"branch": 3, "at": "q = (1/21, 0, 1/13)", "equivalent_wavevectors": 6, "frequency_cm-1": 50, "speed_km_per_s": 8.5, "lifetime_ps": 19, "percent_of_heat": 1.6}, {"branch": 3, "at": "q = (0, 1/21, 1/13)", "equivalent_wavevectors": 6, "frequency_cm-1": 49, "speed_km_per_s": 8.4, "lifetime_ps": 16, "percent_of_heat": 1.3}, {"branch": 2, "at": "q = (1/21, 0, 0)", "equivalent_wavevectors": 6, "frequency_cm-1": 30, "speed_km_per_s": 5.2, "lifetime_ps": 32, "percent_of_heat": 1.3}, {"branch": 2, "at": "q = (0, 1/21, 1/13)", "equivalent_wavevectors": 6, "frequency_cm-1": 31, "speed_km_per_s": 5.1, "lifetime_ps": 35, "percent_of_heat": 1.1}, {"branch": 3, "at": "q = (1/21, 0, 2/13)", "equivalent_wavevectors": 6, "frequency_cm-1": 52, "speed_km_per_s": 8.1, "lifetime_ps": 17, "percent_of_heat": 1.1}, {"branch": 3, "at": "q = (0, 1/21, 2/13)", "equivalent_wavevectors": 6, "frequency_cm-1": 50, "speed_km_per_s": 8.1, "lifetime_ps": 14, "percent_of_heat": 0.8}, {"branch": 2, "at": "q = (1/21, 0, 1/13)", "equivalent_wavevectors": 6, "frequency_cm-1": 30, "speed_km_per_s": 5.1, "lifetime_ps": 26, "percent_of_heat": 0.8}], "heat_capacity_weighted_anharmonic_linewidth_percent_of_frequency": 2.4, "cubic_forces_at_classical_thermal_displacements_percent_of_harmonic": 19, "four_phonon_percent_of_heat_carrying_phonons_scattering": 7, "tunnelling_percent_of_conductivity": 2}, "ground_state": {"method": "r²SCAN+rVV10", "program": "dft", "energy_above_hull_meV_per_atom": 98, "magnetic_order": "none"}, "notes_on_the_results": {"notes": ["The conductivity would be 8% higher without four-phonon scattering, and 3% lower in the relaxation-time approximation.", "Our own correction for the longest sound waves, which phono3py's mesh samples poorly, gives 4% of the conductivity.", "By the fitted force constants, the lowest optical mode at Γ is 238 cm⁻¹, moving the atoms mostly perpendicular to c, with 100% of its kinetic energy on S; and the lowest mode of the waves that double the cell, at A, is 33 cm⁻¹, moving the atoms mostly perpendicular to c, with 68% of its kinetic energy on S and 32% on Si. Under 40 cm⁻¹ the fit can be off by tens of cm⁻¹, and can hide a weak instability.", "A separate calculation of its harmonic spectrum, by frozen waves, found no imaginary mode at its own wavevectors.", "The remaining notes are on the crystal's structure and ground state.", "The crystal lies 98 meV per atom above another structure of this formula, one from the Materials Project in space group P2_1/c.", "Another structure of this formula, a measured one (COD 1010272) in space group Ibam, whose strongest bonds, judged by their lengths, form chains, lies 91 meV per atom below the crystal."]}, "run_times": {"this_property": ["Drawing of randomly displaced supercells: 1 s on 4 vCPUs (Intel Xeon).", "r²SCAN+rVV10 single point, 30 runs: from 4 s (27 atoms, 20 k-points) to 15 s (30 atoms, 3×3×3 k-mesh) on 16 vCPUs (AMD EPYC), summing to 3.8 min.", "r²SCAN+rVV10 single point, 70 runs: from 7 s (18 atoms, 18 k-points) to 19 s (27 atoms, 12 k-points) on 4 vCPUs (AMD EPYC), summing to 13 min.", "r²SCAN DFPT permittivity and Born charges with their ground state (3 atoms, 320 k-points, further k-points of its own for the field's response): 7 s on 4 vCPUs (Intel Xeon 6975P-C).", "phono3py and FourPhonon, phonon Boltzmann transport with three-phonon scattering and randomly sampled four-phonon processes, after a fit of force constants to given forces (3 atoms, 5,733 three-phonon q-points): 6.8 min on 16 vCPUs (AMD EPYC).", "Together these used 3.7 vCPU-hours."]}}